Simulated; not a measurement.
{"formula": "NiS2", "space_group": "Pa-3", "property": "the elastic constants, and the bulk, shear and Young's moduli", "method": {"name": "small strains, starting from the crystal as relaxed in BLYP", "program": "our DFT code", "run_in": "BLYP", "as_run": ["Our DFT code strained the relaxed crystal, in BLYP."], "in_general": "The cell is strained slightly along each independent direction, its atoms are relaxed, and the elastic constants are read from the stresses, in the ground state's own method and magnetic order. The moduli are Hill's means for a dense polycrystal at 0 K. They say how a perfect crystal gives at first, and nothing of when it yields or breaks. Our DFT code, VASP or ABINIT gives the forces and stresses, and our own scripts fit the constants to them. Outside our DFT code they also relax the atoms, and they correct VASP's stress for its cutoff.", "caveats": ["The ground state's runs didn't search the filling of the open d or f shell, so a state of lower energy, perhaps with a gap, may have been missed."]}, "notes": ["Our DFT code strained the relaxed crystal, in BLYP."], "values": {"bulk_modulus_in_GPa": 74, "shear_modulus_in_GPa": 39, "Young's_modulus_in_GPa": 99}, "structure": {"cell": {"a": 5.81}, "sites": [["Ni", "4a", 0, 0, 0], ["S", "8c", 0.3949, 0.3949, 0.3949]], "relaxed_in": "BLYP", "starting_structure": "a measured one from the Crystallography Open Database"}, "notes_on_the_results": {"notes": ["Elastic constants in GPa (atoms relaxed under strains of about 2%, averaged over magnetic domains): C₁₁ = 110, C₁₂ = 55.3, C₄₄ = 49.5.", "A polycrystal, by Hill's mean: bulk modulus 73.5 GPa, shear modulus 39.0 GPa, Young's modulus 99.4 GPa, Poisson's ratio 0.27."]}, "run_times": {"this_calculation": ["Our DFT code, BLYP relaxation in a fixed cell for the elastic constants, 7 runs (12 atoms, 12×12×12 k-mesh, spin-polarised): from 74 s (1 step) to 14 min (4 steps) on 16 vCPUs, summing to 47 min."]}}